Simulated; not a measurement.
{"formula": "YRhBi", "space_group": "P-62m", "property": "relaxed structure and formation energy", "method": {"name": "r²SCAN", "program": "dft", "known_error": "On compounds other than oxides and halides in our tests, it missed measured formation enthalpies by 0.06 eV per atom and volumes by 1.6% on average. Its competing phases and elements may have used any of our builds. Put on one zero, their energies agreed within 0.13 meV per atom in nine of ten, but about one magnetic run in fifty ended in another state."}, "notes": ["A learned potential took the relaxation's first steps, and DFT finished it. No distortion of lower symmetry was looked for, except any that an order of spins or orbitals brings, so the crystal may be unstable against one.", "The values with spin–orbit coupling rest on a further run, with no atom moved. All the others leave it out. In our tests on four compounds of Pb, formation energies lay 0.12 eV per atom below measured enthalpies on average without the coupling, and 0.03 below with it.", "The hull is built from a list of measured and predicted phases of these elements, in the same method. Most of those were relaxed by a learned potential and then loosely by DFT, which in a few left the potential's cell as it was.", "In our tests the cohesive energies of 22 transition metals missed by 0.4 eV per atom on average, and a compound carries its elements' errors in proportion.", "Without spin–orbit coupling, which lowers free atoms of Tl, Pb, Bi and Po, the cohesive energy is too high.", "The states at the Fermi level are averaged over about 0.1 eV.", "A label such as Rh1 counts that element's sites, in the structure's order.", "The formation energy is relative to hcp Y (ferromagnetic in r²SCAN, unlike the real metal; the moments lower that metal by about 40 meV per Y atom), fcc Rh and rhombohedral Bi."], "structure": {"cell": {"a": 7.619, "c": 3.982}, "sites": [["Y", "3f", 0.3978, 0, 0], ["Rh", "1a", 0, 0, 0], ["Rh", "2d", "1/3", "2/3", 0.5], ["Bi", "3g", 0.7328, 0, 0.5]], "relaxed_in": "r²SCAN", "before_relaxation": {"source": "a guess, made by putting other elements into another crystal's structure, and relaxing or resizing it with learned potentials", "space_group": "P-62m", "cell": {"a": 7.626, "c": 3.966}, "sites": [["Y", "3f", 0.3988, 0, 0], ["Rh", "1a", 0, 0, 0], ["Rh", "2d", "1/3", "2/3", 0.5], ["Bi", "3g", 0.7328, 0, 0.5]]}}, "values": {"formation_energy_eV_per_atom": -0.827, "energy_above_hull_meV_per_atom": 26, "cohesive_energy_eV_per_atom": 4.77, "band_gap_eV": 0.0, "states_at_fermi_level_per_eV_per_atom": 0.51, "unenhanced_sommerfeld_coefficient_mJ_per_K2_per_mol_of_atoms": 1.2, "density_g_per_cm3": 9.97, "volume_Å3_per_atom": 22.25, "magnetic_order": "none", "formation_energy_with_spin_orbit_eV_per_atom": -0.788, "band_gap_with_spin_orbit_eV": 0.0, "states_at_fermi_level_with_spin_orbit_per_eV_per_atom": 0.48, "dimensions_of_bonding": 3, "is_polar": false, "nearest_neighbours_Å": {"Rh–Bi": 2.83, "Y–Rh": 3.03}, "neighbours": {"Y": "5 Rh (1 at 3.03 and 4 at 3.07 Å) and 6 Bi (2 at 3.24 and 4 at 3.34 Å)", "Rh1": "6 Bi at 2.85 Å and 3 Y at 3.03 Å", "Rh2": "3 Bi at 2.83 Å and 6 Y at 3.07 Å", "Bi": "4 Rh (2 at 2.83 and 2 at 2.85 Å) and 6 Y (2 at 3.24 and 4 at 3.34 Å)"}, "shortest_distances_of_other_pairs_Å": {"Bi–Bi": 3.53, "Y–Y": 3.98, "Rh–Rh": 3.98}, "lowest_mixture_of_other_formulas": [{"formula": "YBi", "space_group": "Fm-3m", "share_of_atoms": 0.4, "formation_energy_eV_per_atom": -1.128, "structure_is_from": "the Materials Project"}, {"formula": "YRh2", "space_group": "Fd-3m", "share_of_atoms": 0.4, "formation_energy_eV_per_atom": -0.774, "structure_is_from": "the Materials Project"}, {"formula": "RhBi2", "space_group": "P2_1/c", "share_of_atoms": 0.2, "formation_energy_eV_per_atom": -0.22, "structure_is_from": "the Materials Project"}], "energy_above_that_mixture_meV_per_atom": -22}, "notes_on_the_results": {"notes": ["The crystal lies 26 meV per atom above another structure of this formula, one from our own calculations in space group F-43m. That structure has a formation energy of −0.853 eV per atom and 24.0 Å³ per atom, and is listed with 24 atoms in its primitive cell. On its own mesh of k-points, that structure's gap is zero in r²SCAN.", "The relaxed crystal is itself among the listed phases, one built by analogy with a form of TbRhBi.", "No lower state came from starting with parallel or opposed spins."]}, "run_times": {"relaxation_and_ground_state": ["The learned potential PET-MAD, first guess at the structure, which DFT may not use (9 atoms): 15 s on 4 vCPUs (AMD EPYC).", "r²SCAN single point, 9 runs (9 atoms): from 9 s (225 k-points, light settings) to 22 s (225 k-points, spin-polarised, light settings) on 4 vCPUs (AMD EPYC), summing to 2.2 min.", "r²SCAN single point, 3 runs (18 atoms, spin-polarised, light settings): from 16 s (5×5×5 k-mesh) to 37 s (162 k-points) on 16 vCPUs (AMD EPYC), summing to 90 s.", "r²SCAN relaxation (9 atoms, 250 k-points, 5 steps): 22 s on 4 vCPUs (AMD EPYC).", "r²SCAN single point with band energies (9 atoms, 250 k-points, bands at 128 k-points): 15 s on 16 vCPUs (AMD EPYC).", "r²SCAN single point with density of states (9 atoms, 128 k-points, 1,024-point k-mesh for the density of states): 23 s on 4 vCPUs (AMD EPYC).", "r²SCAN+SOC single point with density of states (9 atoms, 128 k-points, 1,024-point k-mesh for the density of states): 18 s on 16 vCPUs (AMD EPYC).", "Together these used 46 vCPU-minutes."]}}